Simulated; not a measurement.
{"formula": "TcI3Br", "space_group": "P2_1/m", "property": "electric field gradients and quadrupole couplings", "method": {"name": "r²SCAN+rVV10", "program": "dft", "known_error": "In our tests on 74 crystals, none a known magnet or with a U, 83 quadrupole couplings lay typically 10% from the measured ones, but small ones can be far off, and in four salts with nearly degenerate d orbitals Fe's Mössbauer splittings were mostly 1.6 to 3 times too large."}, "notes": ["The gradients are for atoms at rest. Vzz is the tensor's principal value of largest size. A coupling is the size of eQVzz/h, for the isotope's tabulated quadrupole moment Q (Stone, IAEA, INDC(NDS)-0833, 2021). A site's number counts its element's sites in the structure's order.", "Spin–orbit coupling is left out, which can move the gradients at and beside I. In our tests it moved some heavy elements' by next to nothing, and Bi's in Bi₂Se₃ by over half.", "The gradients are those of the magnetic state, whose order, uneven filling of the orbitals or slight distortion can give a site a gradient or an asymmetry that the structure's symmetry forbids. Where it makes a site's atoms differ, the largest is given. An NQR line leaves out the hyperfine field of that order, which would split it.", "The remaining notes are on the crystal's structure and ground state.", "A non-collinear magnetic order, of which none was calculated, may be lower.", "Without a U, the gap in r²SCAN+rVV10 of a compound with moments on an open d shell can be several times too narrow.", "With spin–orbit coupling a gap in r²SCAN+rVV10 is usually too narrow, so it needn't be nearer the real one than the gap without.", "r²SCAN+rVV10 can choose the wrong magnetic order, or give one to a crystal that really has none."], "caution": "The crystal's structure or ground state is in some doubt; see the notes after the results.", "structure": {"cell": {"a": 6.465, "b": 7.794, "c": 6.674, "beta": 96.24}, "sites": [["Tc", "2e", 0.0017, 0.25, 0.0014], ["I", "2e", 0.2977, 0.25, 0.3135], ["I", "4f", 0.2121, -0.0001, 0.8137], ["Br", "2e", 0.727, 0.25, 0.711]], "relaxed_in": "r²SCAN+rVV10", "starting_structure": "a calculated one from the Alexandria database"}, "values": {"sites": {"Tc": {"Vzz_1e21_V_per_m2": -11.5, "asymmetry": 0.09, "isotope": "99Tc", "quadrupole_coupling_size_MHz": 35.9, "highest_NQR_line_MHz": 5.98}, "I1": {"Vzz_1e21_V_per_m2": 43.4, "asymmetry": 0.12, "isotope": "127I", "quadrupole_coupling_size_MHz": 722, "highest_NQR_line_MHz": 216}, "I2": {"Vzz_1e21_V_per_m2": -62.3, "asymmetry": 0.12, "isotope": "127I", "quadrupole_coupling_size_MHz": 1036, "highest_NQR_line_MHz": 310}, "Br": {"Vzz_1e21_V_per_m2": 30.7, "asymmetry": 0.01, "Vzz_axis": "towards a neighbouring Tc", "isotope": "79Br", "quadrupole_coupling_size_MHz": 229, "highest_NQR_line_MHz": 114}}}, "ground_state": {"method": "r²SCAN+rVV10", "program": "dft", "energy_above_hull_meV_per_atom": 38, "magnetic_order": "antiferromagnetic"}, "notes_on_the_results": {"notes": ["By Löwdin's projections, Br's p orbital along the axis of Vzz holds 1.61 electrons, and the two across it 1.89 each on average. These counts move charge from anions to cations, so they compare only between sites with like neighbours, and to about 0.03 electron. In our tests such counts followed large changes of a gradient, but not always those of about 10%.", "The remaining notes are on the crystal's structure and ground state.", "In its magnetic order, a distortion strains the crystal by up to 0.6% and shifts atoms by up to 0.06 Å, which is averaged out in the structure that is given.", "The ground state's band edges weren't searched for again with spin–orbit coupling, so its gap with that may be too wide."]}, "run_times": {"this_property": ["r²SCAN+rVV10 single point with electric field gradients (20 atoms, 144 k-points, spin-polarised): 4.0 min on 16 vCPUs (Intel Xeon).", "r²SCAN+rVV10 single point (20 atoms, 144 k-points, spin-polarised): 2.0 min on 16 vCPUs (AMD EPYC).", "Together these used 95 vCPU-minutes."]}}